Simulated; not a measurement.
{"material": "amorphous SiO₂/largely crystalline HfO₂ with an oxide layer of Pm", "family": "dipole layers between amorphous silica and largely crystalline hafnia", "design": {"dopant": "Pm", "codopant": null, "share": 50}, "added_cations_1e14_per_cm2": {"Pm": 7.26}, "method": "Learned potentials made this structure. NEP89 quenched the two films, and PET-MAD relaxed them, and then, with every mass set to 25 u, melted the middle of the stack at 5000 K, held it at 3200 K for 4.5 ps, cooled it to 1400 K in 9 ps and then to 100 K, and relaxed it. r²SCAN in our DFT code at 500 eV (PAW, Γ point, dipole correction) then relaxed it for up to 12 steps, towards 0.12 eV/Å. Atoms tagged 0 stayed where the potentials put them, and those tagged 2 moved as one body. The undoped stacks' and crystalline oxides' values were calculated beforehand in our DFT code, with the same PAW files. A threshold shift is the vacuum step of a blank, which is the same stack with a layer of HfO₂, less this stack's. The learned potential is poor for open 4f shells, so it melted La in place of Pm, and only the DFT relaxation tells the two apart. There Pm is trivalent, with its 4f electrons held in the core, so their levels are left out of the gap.", "check_against_measurements": "This method missed its check: for six elements, differences between mean shifts were 0.32 V off, where 0.25 was allowed and predicting no change gives 0.44. That supports a large change's direction, and not its size. The other quantities are unchecked. No measured shift was compared for Pm.", "limits": "There is no silicon channel, gate metal or fixed charge, and the layer was put at the interface by hand. The potentials have no explicit long-range electrostatics. PET-MAD's energies favour large dipoles more than r²SCAN's do, so it probably exaggerates differences between layers. The slab's free faces can set its gap. The melt's height is fixed by an assumed volume for each oxide, which the added thickness mostly repeats.", "note": "This is one small glass. Its step scatters from glass to glass by 0.6 to 1.2 V, depending on the layer, so only the mean of many is a prediction. A state's shares are as our DFT code divides it among the atoms, and another division would give other shares.", "caution": "Some of these results are doubtful; see the notes after them.", "zero_of_the_shifts": "The blank only adds HfO₂ to HfO₂, which should shift nothing, yet its vacuum step lies 0.26 ± 0.05 V from that of the stack with no layer, for an unknown cause. So the zero of these shifts is unsure by about that much, and those from the blank were mostly more negative than the measured ones.", "threshold_shift_of_all_cells_V": {"mean": -0.532, "standard_error": 0.08, "cells": 127, "mean_from_the_stack_with_no_layer": -0.267}, "r2SCAN": {"vacuum_step_hafnia_less_silica_eV": -2.749, "slab_gap_eV": 3.33, "highest_filled_state_shares": {"Si": 0.03, "O": 0.95, "Hf": 0.0, "Pm": 0.02}, "lowest_empty_state_shares": {"Si": 0.0, "O": 0.39, "Hf": 0.61, "Pm": 0.0}, "threshold_shift_V": 1.357, "largest_force_left_eV_per_angstrom": 0.228, "dopants": {"Pm": {"effective_coordination_number": 5.5, "oxygen_bond_angstrom": 2.362, "share_of_its_oxygens_on_Si": 0.44, "share_of_its_oxygens_on_Hf": 0.59}}, "Si_O_Si_bridges": 42, "oxygens_on_one_Si": 12, "O_O_bonds": 0}, "structure_from_the_learned_potentials": {"cell_angstrom": [10.5, 10.5, 29.0], "elements": "Si O O O O O O O O O Si Si O Si O O O O O Si O O Si Si Si O O Si O O O O O Si Si Si Si O O O Si O Si O O Si O Si O O O O O O O Si Si O O Si O Si Si O O Si O O O O O Si Hf Hf O Hf Hf O O O Hf O Hf O O O O O O O O O O O Hf Hf O O O O O O O O O O O Hf O O O Hf O Hf Hf O Hf O O Hf O Hf Hf O O Hf O O Hf O O Hf Hf O Hf O O O Hf O Hf O O Hf O Pm O O O O Pm Pm O Pm O O Pm O O O Pm Pm Pm O", "tags": "01001000000011111010000110011010001111010101011010101011001001100001111011121212221222222221112211222112122112121211121212221112211121211112122111111111111111111111", "positions_angstrom": [[1.001, 0.464, 6.175], [0.894, 9.15, 9.791], [0.733, 9.462, 5.548], [10.414, 1.648, 5.834], [3.592, 7.253, 13.973], [9.079, 9.995, 8.512], [3.467, 5.588, 7.387], [7.79, 6.24, 5.187], [2.524, 7.428, 5.562], [0.857, 7.606, 7.5], [3.625, 1.691, 6.639], [9.263, 5.832, 5.77], [0.906, 10.219, 12.175], [3.775, 8.433, 12.865], [4.93, 2.041, 9.943], [9.478, 5.529, 12.496], [8.193, 6.932, 10.909], [1.061, 4.887, 7.737], [1.93, 2.095, 11.249], [0.24, 6.236, 8.13], [2.949, 3.075, 7.126], [9.174, 3.035, 7.867], [0.988, 7.881, 5.898], [9.746, 6.521, 11.221], [2.463, 3.645, 11.09], [4.939, 6.402, 5.239], [7.831, 2.153, 5.809], [0.592, 1.244, 11.551], [0.008, 6.278, 9.769], [4.55, 7.909, 7.319], [5.146, 2.524, 13.949], [6.599, 3.22, 7.867], [0.977, 0.293, 7.781], [2.572, 4.368, 8.0], [3.858, 3.432, 13.6], [0.078, 10.344, 9.025], [3.1, 6.053, 14.935], [7.314, 9.253, 10.435], [10.41, 6.859, 5.177], [6.445, 5.146, 11.685], [3.802, 6.824, 6.354], [7.922, 2.477, 10.144], [9.294, 2.764, 6.243], [7.776, 4.916, 9.394], [5.089, 1.95, 5.971], [7.003, 5.94, 10.372], [2.797, 4.082, 9.568], [7.906, 3.385, 8.844], [10.092, 1.784, 12.68], [3.947, 0.714, 7.872], [6.437, 0.206, 12.376], [9.305, 6.053, 7.394], [10.399, 1.009, 10.117], [6.349, 5.993, 7.349], [1.452, 4.588, 11.85], [5.954, 9.552, 11.318], [7.565, 9.588, 8.843], [6.233, 4.165, 5.412], [2.626, 8.24, 11.708], [6.339, 5.727, 5.742], [6.504, 0.295, 8.617], [4.994, 0.678, 9.131], [1.177, 8.82, 11.347], [2.498, 0.951, 5.727], [7.126, 8.416, 7.824], [6.422, 2.822, 6.28], [9.533, 4.225, 5.518], [3.719, 9.833, 13.597], [5.882, 6.883, 9.621], [3.87, 3.644, 11.982], [4.769, 9.973, 10.256], [5.906, 7.376, 8.054], [1.694, 3.182, 19.674], [8.925, 3.075, 19.608], [3.776, 0.747, 16.293], [8.883, 7.206, 23.394], [5.44, 8.283, 19.677], [1.879, 8.46, 21.81], [3.665, 9.69, 20.119], [1.882, 0.485, 22.004], [3.632, 9.872, 22.293], [5.382, 8.46, 21.812], [7.144, 5.787, 18.275], [0.135, 6.056, 23.817], [3.632, 3.249, 23.765], [8.882, 5.733, 22.008], [0.132, 8.496, 23.766], [5.38, 3.209, 21.808], [7.128, 3.248, 23.764], [7.131, 8.498, 23.769], [3.633, 0.809, 23.818], [7.317, 9.214, 14.927], [3.638, 4.216, 20.135], [2.19, 4.264, 17.987], [3.632, 4.621, 22.293], [0.132, 9.871, 22.296], [5.316, 4.394, 18.056], [5.423, 6.903, 18.17], [0.133, 3.248, 23.762], [7.131, 0.809, 23.823], [1.882, 3.211, 21.808], [7.118, 9.704, 20.153], [0.084, 4.412, 20.057], [3.633, 6.058, 23.82], [2.053, 9.429, 18.013], [8.881, 8.46, 21.812], [5.384, 0.484, 22.004], [8.226, 8.228, 16.369], [5.5, 9.62, 18.061], [5.381, 5.735, 22.005], [3.45, 6.205, 16.502], [7.132, 9.871, 22.298], [2.528, 2.87, 14.308], [1.884, 7.205, 23.392], [5.525, 3.257, 19.734], [2.343, 1.696, 18.384], [6.948, 0.67, 18.347], [8.881, 0.484, 22.009], [7.17, 1.983, 19.902], [5.383, 1.956, 23.392], [7.158, 7.138, 19.91], [8.882, 1.956, 23.393], [5.382, 7.206, 23.394], [7.13, 6.059, 23.818], [9.455, 0.975, 15.523], [3.678, 0.132, 18.169], [9.871, 8.401, 15.434], [0.133, 0.808, 23.819], [1.883, 1.958, 23.391], [3.727, 7.16, 19.992], [0.098, 9.236, 20.004], [1.988, 8.33, 19.694], [7.131, 4.622, 22.293], [4.995, 1.643, 18.703], [0.133, 4.621, 22.292], [0.129, 1.894, 19.698], [7.16, 4.51, 20.09], [1.65, 6.701, 18.664], [8.706, 8.441, 19.67], [1.885, 5.736, 22.002], [8.549, 2.689, 16.18], [3.628, 8.499, 23.763], [8.881, 3.21, 21.81], [3.631, 5.811, 18.46], [8.466, 4.199, 17.85], [0.208, 0.459, 17.716], [5.3, 8.294, 12.185], [8.975, 7.031, 18.18], [10.48, 7.848, 11.882], [4.148, 4.834, 14.44], [0.302, 3.873, 13.712], [6.269, 2.586, 11.597], [10.455, 3.443, 16.203], [3.584, 2.976, 16.522], [8.422, 9.593, 17.938], [8.161, 3.78, 14.51], [0.302, 5.553, 17.119], [8.794, 1.678, 18.065], [7.44, 6.367, 16.179], [1.532, 5.651, 14.921], [7.386, 5.708, 13.742], [5.449, 0.234, 14.697], [9.282, 10.096, 13.797], [6.748, 1.568, 16.535]]}, "structure_after_r2SCAN": {"cell_angstrom": [10.5, 10.5, 29.0], "elements": "Si O O O O O O O O O Si Si O Si O O O O O Si O O Si Si Si O O Si O O O O O Si Si Si Si O O O Si O Si O O Si O Si O O O O O O O Si Si O O Si O Si Si O O Si O O O O O Si Hf Hf O Hf Hf O O O Hf O Hf O O O O O O O O O O O Hf Hf O O O O O O O O O O O Hf O O O Hf O Hf Hf O Hf O O Hf O Hf Hf O O Hf O O Hf O O Hf Hf O Hf O O O Hf O Hf O O Hf O Pm O O O O Pm Pm O Pm O O Pm O O O Pm Pm Pm O", "tags": "01001000000011111010000110011010001111010101011010101011001001100001111011121212221222222221112211222112122112121211121212221112211121211112122111111111111111111111", "positions_angstrom": [[1.001, 0.464, 6.175], [0.896, 9.169, 9.766], [0.733, 9.462, 5.548], [10.414, 1.648, 5.834], [3.791, 7.102, 13.616], [9.079, 9.995, 8.512], [3.467, 5.588, 7.387], [7.79, 6.24, 5.187], [2.524, 7.428, 5.562], [0.857, 7.606, 7.5], [3.625, 1.691, 6.639], [9.263, 5.832, 5.77], [0.999, 10.268, 12.129], [3.891, 8.46, 12.75], [4.903, 2.054, 9.924], [9.577, 5.608, 12.53], [8.21, 6.91, 10.977], [1.061, 4.887, 7.737], [2.073, 2.078, 11.169], [0.24, 6.236, 8.13], [2.949, 3.075, 7.126], [9.174, 3.035, 7.867], [0.988, 7.881, 5.898], [9.804, 6.575, 11.222], [2.483, 3.668, 11.035], [4.939, 6.402, 5.239], [7.831, 2.153, 5.809], [0.707, 1.291, 11.478], [0.013, 6.317, 9.766], [4.55, 7.909, 7.319], [5.103, 2.576, 13.857], [6.599, 3.22, 7.867], [0.977, 0.293, 7.781], [2.572, 4.368, 8.0], [3.818, 3.495, 13.548], [0.07, 10.359, 9.013], [3.112, 6.164, 14.695], [7.352, 9.281, 10.439], [10.41, 6.859, 5.177], [6.454, 5.115, 11.622], [3.802, 6.824, 6.354], [7.883, 2.525, 10.177], [9.294, 2.764, 6.243], [7.824, 4.943, 9.356], [5.089, 1.95, 5.971], [7.036, 5.939, 10.335], [2.86, 4.12, 9.548], [7.906, 3.385, 8.844], [10.261, 1.852, 12.646], [3.947, 0.714, 7.872], [6.304, 0.401, 12.236], [9.305, 6.053, 7.394], [10.438, 1.049, 10.093], [6.349, 5.993, 7.349], [1.373, 4.543, 11.72], [5.976, 9.651, 11.244], [7.565, 9.588, 8.843], [6.233, 4.165, 5.412], [2.712, 8.333, 11.614], [6.339, 5.727, 5.742], [6.504, 0.295, 8.617], [4.994, 0.693, 9.111], [1.238, 8.858, 11.301], [2.498, 0.951, 5.727], [7.126, 8.416, 7.824], [6.422, 2.822, 6.28], [9.533, 4.225, 5.518], [3.813, 9.738, 13.674], [5.908, 6.889, 9.624], [3.865, 3.799, 11.959], [4.761, 9.962, 10.192], [5.906, 7.376, 8.054], [1.66, 3.557, 19.296], [8.879, 3.373, 19.308], [3.876, 0.946, 15.993], [8.855, 7.545, 23.048], [5.431, 8.559, 19.336], [1.851, 8.799, 21.463], [3.646, 9.985, 19.797], [1.854, 0.824, 21.658], [3.604, 10.211, 21.947], [5.353, 8.799, 21.465], [7.135, 6.06, 17.91], [0.107, 6.395, 23.471], [3.604, 3.588, 23.418], [8.854, 6.072, 21.662], [0.104, 8.835, 23.42], [5.352, 3.549, 21.462], [7.1, 3.587, 23.418], [7.103, 8.838, 23.423], [3.605, 1.148, 23.472], [7.658, 9.605, 14.635], [3.6, 4.536, 19.796], [2.218, 4.548, 17.575], [3.604, 4.96, 21.947], [0.104, 10.21, 21.95], [5.22, 4.651, 17.688], [5.405, 7.158, 17.82], [0.104, 3.587, 23.416], [7.103, 1.148, 23.476], [1.854, 3.55, 21.462], [7.123, 9.993, 19.824], [0.036, 4.73, 19.733], [3.604, 6.397, 23.474], [2.03, 9.676, 17.686], [8.853, 8.799, 21.465], [5.356, 0.824, 21.658], [8.323, 8.434, 16.073], [5.492, 9.883, 17.756], [5.353, 6.074, 21.659], [3.195, 6.684, 16.227], [7.103, 10.21, 21.952], [2.463, 2.967, 14.221], [1.855, 7.544, 23.045], [5.501, 3.558, 19.394], [2.314, 1.958, 18.069], [6.945, 0.929, 18.069], [8.853, 0.823, 21.663], [7.113, 2.29, 19.614], [5.354, 2.295, 23.046], [7.137, 7.429, 19.556], [8.854, 2.296, 23.047], [5.353, 7.545, 23.048], [7.102, 6.398, 23.472], [9.836, 1.282, 15.523], [3.652, 0.379, 17.827], [10.089, 8.432, 15.361], [0.104, 1.148, 23.472], [1.855, 2.297, 23.045], [3.721, 7.459, 19.648], [0.078, 9.58, 19.654], [1.976, 8.607, 19.372], [7.102, 4.961, 21.947], [4.964, 1.939, 18.353], [0.105, 4.961, 21.946], [0.134, 2.23, 19.433], [7.099, 4.839, 19.776], [1.605, 6.941, 18.448], [8.702, 8.685, 19.331], [1.856, 6.075, 21.655], [8.605, 2.93, 15.972], [3.6, 8.838, 23.417], [8.853, 3.549, 21.463], [3.606, 6.104, 18.12], [8.193, 4.326, 17.554], [0.227, 0.719, 17.669], [5.417, 8.38, 12.116], [8.987, 7.225, 17.863], [10.55, 7.897, 11.871], [4.116, 4.824, 14.552], [0.314, 3.935, 13.607], [6.175, 2.669, 11.532], [10.298, 4.059, 15.958], [3.721, 3.141, 16.362], [8.433, 9.813, 17.629], [8.13, 3.752, 14.207], [0.529, 6.114, 16.593], [8.789, 1.898, 17.875], [7.442, 6.624, 15.818], [1.554, 5.807, 14.52], [7.506, 5.736, 13.524], [5.561, 0.376, 14.483], [9.739, 10.329, 13.866], [6.822, 1.714, 16.222]]}, "notes_on_the_results": {"known_limit": "Where our DFT code holds a lanthanide's 4f shell in the core, it uses pslibrary's PAW files with an added f projector. That projector was set by agreement with VASP, so a repeat in VASP isn't wholly independent. "}, "run_times": ["melt and quench of 2 cells with the learned potential PET-MAD, 64 runs (164 atoms): 2,072 to 5,028 s each on 4 vCPUs (AMD EPYC, Intel Xeon).", "r²SCAN relaxation in our DFT code, 128 runs (164 atoms): 156 to 1,005 s each on 16 vCPUs (AMD EPYC, Intel Xeon).", "HSE06 single point in our DFT code, 4 runs (164 atoms): 430 to 716 s each on 16 vCPUs (AMD EPYC, Intel Xeon)."]}